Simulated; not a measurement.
{"step": "HCOOH* → COOH* + H*", "face": "Co(0001)", "about": "Part of a network of reactions for the thermal atomic layer deposition of Co on itself. The slab was cut from the crystal at rev-vdW-DF2's lattice (a = 2.478, c = 4.003 Å), and is 6.0 Å thick, with its lowest 50% of atoms held. It's a magnet in rev-vdW-DF2, with up to 1.7 μB on an atom, and the learned potentials that proposed its structures take no spin. In rev-vdW-DF2's tests of this slab with Cl, CO and an adatom, a finer k-mesh than the energies' moved an energy of adsorption by up to 0.02 eV (1.2%), a wider cell (where the site was the same) by 0.01 eV (0.7%), and more held layers by 0.02 eV (0.9%), where the percentages are of those energies' mean size. r²SCAN+rVV10 makes the clean slab a stronger magnet than rev-vdW-DF2 does (1.80 μB an atom against 1.67), and can stand apart on it: counted from CH₄ and H₂, it puts a C atom 0.67 eV higher, against at most 0.13 on the pure metals without spin.", "method": "Plane-wave PAW DFT in our DFT code. rev-vdW-DF2 made the structures and vibrations, from starts that learned potentials proposed, and r²SCAN+rVV10, optB88-vdW and RPBE are single points on those structures. optB88-vdW is close kin to rev-vdW-DF2, so their agreement shows little, and RPBE has no dispersion, so it binds large fragments too weakly. A star marks what is adsorbed. Each fragment is alone in its cell on a clean face, where a film that grows is crowded and rough. Energies are electronic, with no zero-point energy unless they say so. The slab is Co64, with its lowest 32 atoms held, in a cell of 0.85 nm² by 22.5 Å, with a dipole correction. Its k-mesh is 2×2 shifted for structures and 3×3 shifted for energies, which are extrapolated from a Gaussian smearing of 0.2 eV. Each energy had a search for lower electronic states. rev-vdW-DF2's also tested for a magnet, and the other methods have spin only where it found one. Wavenumbers are with the slab held still, so by the reduced mass the stretch of a bond to one of its atoms is too low, by up to about half where that atom is much the lighter. Reactants and products are each at their lowest found, and apart, from runs that aren't among those timed here. Free molecules and solids were relaxed in rev-vdW-DF2 too, in cells and meshes of their own, and each method has one cutoff for them and the slab. Atoms count as bonded within 1.22 times the sum of their covalent radii plus 0.1 Å, and hollows of different stacking aren't told apart.", "search": "The learned potential PET-MAD began 18 scans and 40 guesses with the bonds half made, and refined the lowest, which it also tried at 24 other places. Another learned potential climbed from 32 copies of the lowest tops. A second search began from a low pose of HCOOH* that DFT had relaxed, and DFT also tried pulling that apart. DFT tried 3 of the lowest paths, and a lower one may exist. Moves between sites and conformers are taken to be faster than the step. One calculator jumped between all these structures, which is the likely cause of any warning on its trajectory's energy.", "known_errors": ["Against 15 barriers of small molecules on Ru, Rh, Ir and NiAl, derived from measurements (three are those of functionals that match molecular beams, one of them RPBE), the mean absolute error was 0.41 eV (46% of the mean size) in rev-vdW-DF2, 0.50 (55%) in r²SCAN+rVV10, 0.35 (39%) in optB88-vdW and 0.16 (18%) in RPBE. On average rev-vdW-DF2 put the 7 from the gas 0.56 eV (77%) too low, the 5 splittings on the surface 0.29 eV (31%) too low and the 3 recombinations 0.28 eV (22%) too high. In rev-vdW-DF2, 29 differences between them of over 0.2 eV (0.87 on average) were 58% off, and 86% had the right sign. So rev-vdW-DF2 missed our pass mark (0.2 eV and 25%, with differences under 50% off and 85% right in sign). RPBE met it. Trends between faces are barely tested. No measured case had a halogen, a precursor or a large ligand, or was on Mo or a silicide.", "A random 162 steps were searched again on PET-MAD alone, about three times as hard and from another seed. In rev-vdW-DF2 its top was over 0.1 eV lower (about 14% of a typical barrier) in 24, and that much higher in 11. Only 10 of the lower ones were converged saddles that lead to the products, and those were at most 0.5 eV lower.", "As a test of the program alone, VASP made r²SCAN+rVV10 single points on the same structures for 1099 steps of smaller fragments without spin. Its barriers differed from our DFT code's by a mean 0.004 eV (0.6% of their mean size), and by at most 0.03."], "outcome": "The top is a saddle that was converged on DFT's forces, with a negative curvature along its mode. DFT relaxations from its two sides gave the structures before and after it. Those could stop at 0.05 eV/Å, so either may be a shelf and no true minimum. The saddle's mode hardly changes the reacting C–H distance, so it's mainly another motion, such as a turn, a slide or an approach to the slab.", "top_above_the_reactants_eV": {"rev-vdW-DF2": 0.35, "r²SCAN+rVV10": 0.27, "optB88-vdW": 0.44, "RPBE": 0.72, "range": "0.45 eV, 101% of their mean size (0.17 eV without RPBE)"}, "top_above_the_free_molecule_eV": {"rev-vdW-DF2": -0.31, "r²SCAN+rVV10": -0.52, "optB88-vdW": -0.25, "RPBE": 0.68, "range": "1.20 eV, 273% of their mean size (0.27 eV without RPBE)", "signs": "differ, but only by RPBE's"}, "reaction_energy_eV": {"rev-vdW-DF2": -0.44, "r²SCAN+rVV10": -0.53, "optB88-vdW": -0.35, "RPBE": -0.12, "range": "0.41 eV, 114% of their mean size (0.18 eV without RPBE)", "signs": "agree"}, "rates": {"about": "By transition-state theory, at kT/h over the highest in free energy of the top and the two sides, with no tunnelling, diffusion or count of equivalent paths. Where two fragments meet, a constant is per site, and is to be multiplied by both coverages. The adsorbate's atoms vibrate harmonically on a rigid slab, with imaginary modes and those under 50 cm⁻¹ raised to that, which understates the entropy of what is loosely bound.", "°C": [200, 300, 400], "forward": {"rev-vdW-DF2_zero_point_change_to_the_top_eV": -0.08, "rev-vdW-DF2_prefactor_over_the_top_at_300_°C_per_s": "4.0e+11", "log10_rate_constant_per_s": {"rev-vdW-DF2": [8.7, 9.2, 9.6], "r²SCAN+rVV10": [9.5, 9.9, 10.2], "optB88-vdW": [7.7, 8.4, 8.9], "RPBE": [4.8, 6.0, 6.8], "range": [4.7, 3.9, 3.4], "range_without_RPBE": [1.8, 1.5, 1.3]}}, "backward": {"rev-vdW-DF2_zero_point_change_to_the_top_eV": 0.03, "rev-vdW-DF2_prefactor_over_the_top_at_300_°C_per_s": "2.0e+12", "log10_rate_constant_per_s": {"rev-vdW-DF2": [3.6, 5.2, 6.2], "r²SCAN+rVV10": [3.5, 5.0, 6.1], "optB88-vdW": [3.6, 5.1, 6.2], "RPBE": [3.1, 4.7, 5.8], "range": [0.5, 0.5, 0.4], "range_without_RPBE": [0.1, 0.2, 0.1]}}, "from_the_gas": {"about": "Of an ideal gas that is trapped at every collision, and then either leaves or takes this step, on 15 sites a nm².", "collisions_per_site_and_s_at_10_Pa": [12000.0, 11000.0, 10000.0], "log10_chance_per_collision": {"rev-vdW-DF2": [-1.1, -1.7, -2.0], "r²SCAN+rVV10": [0.0, -0.2, -0.5], "optB88-vdW": [-1.7, -2.2, -2.5], "RPBE": [-11.6, -10.3, -9.4], "range": [11.6, 10.1, 8.9], "range_without_RPBE": [1.7, 2.0, 2.0]}}}, "in_rev-vdW-DF2": {"apart": {"HCOOH*": "O to 1 Co", "H*": "H to 3 Co", "COOH*": "O to 2 Co; C to 1 Co"}, "along_the_path": {"before": {"eV_against_the_top_on_the_structures_mesh": -0.04, "parting_C2–H3_Å": 1.17, "bonded": "O to 1 Co (×2); C to 2 Co; H to 1 Co"}, "top": {"eV_against_the_top_on_the_structures_mesh": 0.0, "parting_C2–H3_Å": 1.22, "bonded": "O to 1 Co; C to 2 Co; H to 1 Co"}, "after": {"eV_against_the_top_on_the_structures_mesh": -0.63, "parting_C2–H3_Å": 2.42, "bonded": "O to 1 Co; C to 2 Co; H to 3 Co"}}, "at_the_top": {"bonds_to_the_slab_Å": {"O1–Co(s)": [2.04], "C2–Co(s)": [1.95, 2.18], "H3–Co(s)": [1.7]}, "own_bonds_Å": {"O1–C2": 1.3, "C2–H3": 1.22, "C2–O4": 1.4, "O4–H5": 0.98}, "bader_charge_e": -0.56, "bader_charges_e": {"O1": -1.07, "C2": 0.96, "H3": 0.03, "O4": -1.05, "H5": 0.57}, "work_function_eV": {"clean": 5.21, "with_it": 4.77}, "d_band_centre_of_the_bonded_atoms_when_clean_eV": -1.39, "moment_of_the_cell_μB": {"clean": 106.89, "with_it": 106.12}, "largest_move_of_a_slab_atom_Å": 0.07, "wavenumbers_cm-1": "52i 99 165 215 275 347 460 552 906 988 1154 1212 1311 1929 3545", "structure_Å": "O1 0.00 0.00 1.88; C2 -1.25 -0.31 1.66; H3 -1.53 -1.49 1.73; O4 -2.24 0.38 2.37; H5 -1.81 1.17 2.77; Co(s) -0.32 0.85 0.06; Co(s) -1.65 -1.33 0.04"}}, "notes": ["No barrier was sought between the gas and its adsorbed state."], "run_times": ["a search for a fragment's poses with the learned potential PET-MAD (69 atoms): 400 s on 16 vCPUs (AMD EPYC).", "a search for a step's saddles with the learned potential PET-MAD, 2 runs (69 atoms): 931 to 2,656 s each on 16 vCPUs (AMD EPYC, Intel Xeon).", "rev-vdW-DF2 search for a saddle and its ends in our DFT code, with the learned potential PET-MAD choosing the steps, 4 runs (69 atoms): 639 to 4,210 s each on 16 vCPUs (AMD EPYC, Intel Xeon).", "rev-vdW-DF2 relaxation of a slab in our DFT code (64 atoms): 82 s on 16 vCPUs (Intel Xeon).", "rev-vdW-DF2 single point on a slab in our DFT code, with a search for lower electronic states, 3 runs (64 to 69 atoms): 138 to 294 s each on 16 vCPUs (Intel Xeon).", "r²SCAN+rVV10 single point on a slab in our DFT code, with a search for lower electronic states, 2 runs (64 to 69 atoms): 241 to 572 s each on 16 vCPUs (AMD EPYC, Intel Xeon).", "optB88-vdW single point on a slab in our DFT code, with a search for lower electronic states, 2 runs (64 to 69 atoms): 204 to 277 s each on 16 vCPUs (AMD EPYC, Intel Xeon).", "RPBE single point on a slab in our DFT code, with a search for lower electronic states, 2 runs (64 to 69 atoms): 124 to 290 s each on 16 vCPUs (AMD EPYC, Intel Xeon).", "searches for saddles and their ends with a learned potential, and not DFT (69 atoms): 22 s on one shared H100.", "rev-vdW-DF2 force constants of an adsorbate by finite differences in our DFT code (69 atoms): 622 s on 16 vCPUs (AMD EPYC)."]}